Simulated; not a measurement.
{"formula": "BaCu2GeSe4", "space_group": "P3_121", "property": "point defect", "of": {"defect": "La on Ba's site"}, "method": {"name": "HSE06 supercell at one k-point, with the atoms held where r²SCAN+rVV10 left them after a search in PBEsol, and corrected for its size", "program": "VASP 6.6.1, with our DFT code for the band gap and the permittivities, and pydefect 0.10.1 for the correction"}, "notes": ["Charges from +1 to −1 were calculated, in a supercell of 72 atoms whose images lie 11.2 Å apart. There, at one mean-value k-point, away from Γ, VASP relaxed ten defect structures with PBEsol, and then, with r²SCAN+rVV10, the best at each charge that the defect held. A relaxation stops, often at its first step in the second functional, once it is predicted to gain under 4 meV more in the first or 8 meV in the second, and that gain is counted. One that runs out of steps may have up to 50 meV left. The size correction (after Kumagai and Oba) uses a static permittivity of 11.7 to 11.9 by axis.", "Only the nearest neighbours are listed, so longer bonds may be left out.", "A shallow level's depth isn't the hybrid's own, since the model takes its mass and permittivity from the study in r²SCAN.", "The remaining notes are on the crystal's structure and ground state.", "r²SCAN+rVV10 puts Cu's and Ag's filled d levels too high, so such a compound's gap is typically 0.6 to 1.1 eV too narrow, and can close."], "caution": "Some of these results are doubtful; see the notes after them.", "values": {"host_band_gap_eV": 1.67, "stable_charges": [1, 0], "transition_levels": [{"charges": "+1/0", "above_valence_band_eV": 1.66, "below_conduction_band_eV": 0.01, "kind": "shallow donor"}]}, "structure": {"cell": {"a": 6.493, "c": 16.159}, "sites": [["Ba", "3a", 0.4508, 0, "1/3"], ["Cu", "6c", 0.0752, 0.4289, 0.4217], ["Ge", "3b", 0.2866, 0, "5/6"], ["Se", "6c", 0.0372, 0.5317, 0.0517], ["Se", "6c", 0.1054, 0.7706, 0.4965]], "relaxed_in": "r²SCAN+rVV10", "starting_structure": "a calculated one from the Materials Project"}, "ground_state": {"method": "r²SCAN+rVV10", "program": "our DFT code", "energy_above_hull_meV_per_atom": 10, "magnetic_order": "none"}, "notes_on_the_results": {"notes": ["VASP then ran HSE06 on three of the defect's structures and on the perfect cell, with the atoms held. Those are the states that were stable in r²SCAN or might become so, with any other spin that lay lowest in PBEsol but that neither of the two could hold, and the hybrid hasn't tested any other charge. The valence-band top is the perfect cell's highest level, moved by r²SCAN's step from its k-point to the true top, and the gap of 1.7 eV is HSE06's by our DFT code.", "As the Fermi level rises through the gap, the defect's charge goes from +1 to 0. (+1/0) is shallow: no deeper state of its electron was found, and a hydrogen-like model with a calculated band mass of 0.14 free-electron masses binds it by roughly 0.014 eV. No negative state was found to be stable in the gap (though the crossing (+1/−1) lies only 0.10 eV inside the conduction band).", "Counting from the valence-band top, the study from r²SCAN+rVV10's energies, in the same gap, has (+1/0) shallow, about 0.014 eV from the conduction-band bottom by a hydrogen-like model.", "At a charge of +1, it has 8 Se at 3.13 to 3.24 Å and 6 Cu at 3.56 to 4.04 Å, where Ba had 8 Se at 3.30 to 3.37 Å and 6 Cu at 3.56 to 4.00 Å.", "Where La has a partly filled d or f shell, its levels are less sure, since its structures and spins come from semilocal functionals, and a hybrid too can misplace such a shell. At a charge of −1 the extra electrons spread widely from each of the search's usual starting structures that settled in PBEsol, whose conduction band lies too low. So four distorted starting structures were relaxed again at a k-point where that band lies 0.19 eV higher. None gave a settled structure with those electrons localised in the gap. A DX centre isn't ruled out."], "on_the_method": {"known_error": "Twenty donors' levels were 0.13 eV from measured ones on average, but the eight deeper than 0.1 eV were 0.3 off and the worst 1.2."}}, "run_times": {"this_property": ["Our DFT code, r²SCAN single point, 2 runs (24 atoms): 37 s (36 k-points) and 69 s (72 k-points) on 4 vCPUs (AMD EPYC).", "Our DFT code, r²SCAN single point with band energies, 2 runs (24 atoms, 50 k-points): 24 s (bands at 7 k-points) and 50 s (bands at 51 k-points) on 16 vCPUs (AMD EPYC).", "Our DFT code, r²SCAN single point with band energies (24 atoms, 50 k-points, bands at 3 k-points): 61 s on 4 vCPUs (AMD EPYC).", "Our DFT code, HSE06 single point with band energies (24 atoms, 36 k-points, bands at 3 k-points): 4.2 min on 32 vCPUs (AMD EPYC).", "Our DFT code, r²SCAN single point with band energies (24 atoms, 50 k-points, bands at 4 k-points): 36 s on 4 vCPUs (AMD EPYC).", "Our DFT code, r²SCAN DFPT Γ-point phonons, permittivity and Born charges with their ground state (24 atoms, 50 k-points, 147-point k-mesh for the density and further k-points of its own for the field's response): 8.6 min on 16 vCPUs (AMD EPYC).", "pydefect, finite-size charge corrections, 12 runs: 2 to 3 s each on 4 vCPUs (AMD EPYC), summing to 32 s.", "Its runs, timed or not, include those on the perfect crystal, and the semilocal search for the defect's structures."]}}